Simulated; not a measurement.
{"material": "amorphous SiO₂/largely crystalline HfO₂ with an oxide layer of 75% Nb and 25% Al", "family": "dipole layers between amorphous silica and largely crystalline hafnia", "design": {"dopant": "Nb", "codopant": "Al", "share": 25}, "added_cations_1e14_per_cm2": {"Al": 1.81, "Nb": 5.44}, "method": "Learned potentials made this structure. NEP89 quenched the two films, and PET-MAD relaxed them, and then, with every mass set to 25 u, melted the middle of the stack at 5000 K, held it at 3200 K for 4.5 ps, cooled it to 1400 K in 9 ps and then to 100 K, and relaxed it. r²SCAN at 500 eV (PAW, Γ point, dipole correction) then relaxed it for up to 12 steps, towards 0.12 eV/Å. Atoms tagged 0 stayed where the potentials put them, and those tagged 2 moved as one body. The undoped stacks' and crystalline oxides' values were calculated beforehand in the DFT code, with the same PAW files. A threshold shift is the vacuum step of a blank, which is the same stack with a layer of HfO₂, less this stack's.", "check_against_measurements": "This method missed its check: for six elements, differences between mean shifts were 0.32 V off, where 0.25 was allowed and predicting no change gives 0.44. That supports a large change's direction, and not its size. The other quantities are unchecked. Measured with Al alone, in other stacks: +40 mV for each 10¹⁴/cm² (Suarez-Segovia et al., IEEE Electron Device Letters), and +0.12 V for 0.56 nm of its oxide (Zheng et al., IEEE Transactions on Electron Devices, 2022). No measured shift was compared for Nb.", "limits": "There is no silicon channel, gate metal or fixed charge, and the layer was put at the interface by hand. The potentials have no explicit long-range electrostatics. PET-MAD's energies favour large dipoles more than r²SCAN's do, so it probably exaggerates differences between layers. The slab's free faces can set its gap. The melt's height is fixed by an assumed volume for each oxide, which the added thickness mostly repeats.", "note": "This is one small glass. Its step scatters from glass to glass by 0.6 to 1.2 V, depending on the layer, so only the mean of many is a prediction. A state's shares are as the DFT code divides it among the atoms, and another division would give other shares.", "zero_of_the_shifts": "The blank only adds HfO₂ to HfO₂, which should shift nothing, yet its vacuum step lies 0.26 ± 0.05 V from that of the stack with no layer, for an unknown cause. So the zero of these shifts is unsure by about that much, and those from the blank were mostly more negative than the measured ones. This layer's mean shift is negative from the blank and positive from the stack with no layer, so the calculation doesn't show which way it moves a threshold.", "threshold_shift_of_all_cells_V": {"mean": -0.023, "standard_error": 0.067, "cells": 127, "mean_from_the_stack_with_no_layer": 0.238}, "r2SCAN": {"vacuum_step_hafnia_less_silica_eV": -0.664, "slab_gap_eV": 3.077, "highest_filled_state_shares": {"Si": 0.0, "O": 0.95, "Hf": 0.05, "Nb": 0.0, "Al": 0.0}, "lowest_empty_state_shares": {"Si": 0.01, "O": 0.32, "Hf": 0.02, "Nb": 0.65, "Al": 0.0}, "threshold_shift_V": -0.962, "largest_force_left_eV_per_angstrom": 0.118, "dopants": {"Al": {"effective_coordination_number": 4.71, "oxygen_bond_angstrom": 1.849, "share_of_its_oxygens_on_Si": 0.0, "share_of_its_oxygens_on_Hf": 0.7}, "Nb": {"effective_coordination_number": 4.57, "oxygen_bond_angstrom": 1.909, "share_of_its_oxygens_on_Si": 0.24, "share_of_its_oxygens_on_Hf": 0.52}}, "Si_O_Si_bridges": 44, "oxygens_on_one_Si": 8, "O_O_bonds": 0}, "structure_from_the_learned_potentials": {"cell_angstrom": [10.5, 10.5, 29.0], "elements": "Si Si O O Si O O Si O Si Si Si O O O O Si Si O O O O Si O O O O O Si O Si O O O O O Si O Si O Si O O O O O O O O O Si O Si Si Si Si O Si O O O O O Si Si O O O O O O Si O O O O O O Hf O O O O O Hf O O Hf O Hf O O Hf O O O Hf Hf O Hf Hf O O Hf O O O O Hf Hf O Hf Hf Hf O O O O Hf O O O O O O O Hf O Hf Hf O O Hf O O O O Hf Hf Hf O Hf O O O O O O O O Nb O O O Nb O Al Al Nb Nb O O O O O Nb Nb O O O", "tags": "10011110111001011101001010100101101010011100011111101000111000010011101011221221211222222111112112122221121222212121111222111111212221212121112211111111111111111111111111", "positions_angstrom": [[8.26, 2.228, 11.363], [10.06, 7.42, 6.168], [2.42, 7.739, 7.306], [3.668, 8.043, 9.591], [0.42, 10.244, 13.446], [0.612, 3.517, 9.266], [6.161, 5.496, 10.162], [6.4, 3.985, 6.714], [5.496, 10.429, 10.44], [2.32, 1.462, 11.833], [5.78, 8.871, 14.022], [7.18, 6.887, 5.862], [9.618, 8.591, 7.22], [3.897, 1.211, 12.168], [2.889, 2.609, 8.231], [0.587, 9.312, 9.488], [0.534, 3.551, 10.871], [7.389, 4.604, 9.538], [6.654, 5.325, 5.772], [0.246, 5.046, 11.428], [2.307, 5.9, 5.511], [6.117, 7.909, 5.131], [4.823, 5.104, 11.016], [0.992, 3.598, 6.705], [4.052, 4.19, 9.918], [8.722, 7.001, 5.302], [9.736, 7.498, 10.825], [6.251, 1.048, 8.278], [8.091, 9.01, 7.585], [5.017, 4.329, 12.457], [3.432, 8.661, 8.157], [2.015, 0.652, 10.475], [1.429, 0.962, 13.099], [0.709, 1.144, 8.152], [7.389, 3.316, 10.532], [4.889, 4.062, 7.284], [9.428, 5.975, 11.187], [2.571, 5.163, 7.985], [4.986, 8.916, 5.756], [1.723, 7.818, 11.383], [1.51, 0.065, 9.054], [10.392, 9.665, 12.037], [0.806, 8.001, 5.264], [0.138, 6.085, 6.929], [6.625, 2.439, 6.133], [5.953, 10.168, 13.04], [7.913, 0.882, 10.566], [8.496, 5.971, 12.53], [9.843, 2.544, 11.297], [8.736, 5.412, 9.849], [3.312, 7.811, 11.129], [2.778, 10.134, 8.149], [0.38, 8.601, 10.926], [1.266, 2.675, 8.039], [3.678, 4.028, 8.351], [6.469, 0.862, 6.654], [3.952, 6.387, 11.499], [4.818, 10.386, 11.895], [7.953, 2.071, 12.953], [7.447, 4.266, 7.914], [7.717, 10.283, 6.597], [4.834, 8.659, 7.362], [3.55, 8.438, 5.07], [6.825, 0.225, 9.576], [1.484, 5.181, 6.759], [7.299, 7.582, 7.347], [1.909, 3.003, 11.542], [7.66, 9.43, 9.074], [1.284, 9.059, 14.179], [5.354, 0.035, 5.729], [3.896, 9.058, 11.959], [2.321, 7.546, 5.692], [3.042, 2.651, 18.461], [10.355, 7.926, 20.021], [3.842, 4.399, 23.879], [6.287, 7.893, 23.927], [5.025, 8.157, 17.155], [6.607, 6.141, 22.115], [7.724, 0.893, 22.395], [10.484, 2.263, 15.581], [3.886, 6.138, 21.919], [3.096, 5.985, 18.233], [0.704, 5.936, 14.786], [9.141, 9.641, 21.918], [7.725, 4.392, 22.401], [9.095, 7.894, 23.876], [3.841, 0.894, 23.87], [2.476, 7.89, 22.397], [6.282, 0.889, 23.92], [9.388, 6.069, 19.787], [2.719, 4.592, 20.33], [0.517, 2.316, 18.768], [9.105, 9.581, 19.738], [5.625, 5.879, 17.905], [9.089, 0.895, 23.871], [5.264, 7.812, 19.844], [8.663, 9.568, 15.95], [10.389, 6.141, 23.504], [7.853, 7.936, 20.194], [2.476, 4.392, 22.401], [5.14, 9.639, 23.498], [6.606, 2.643, 22.113], [1.361, 9.642, 22.117], [7.192, 4.548, 17.284], [8.04, 9.225, 17.894], [6.286, 4.388, 23.93], [2.44, 3.65, 14.091], [9.134, 2.646, 21.919], [5.138, 6.14, 23.506], [2.472, 0.893, 22.399], [3.885, 2.649, 21.92], [6.686, 7.673, 18.401], [7.727, 7.891, 22.4], [1.561, 4.337, 18.737], [1.357, 6.141, 22.11], [7.776, 0.892, 15.945], [5.954, 2.891, 17.811], [8.124, 6.248, 18.164], [9.186, 2.862, 19.749], [9.093, 4.399, 23.876], [3.889, 9.639, 21.914], [1.356, 2.642, 22.109], [2.648, 7.873, 20.282], [2.208, 0.603, 16.671], [5.343, 4.282, 20.088], [0.043, 4.388, 20.096], [1.378, 7.987, 18.721], [5.004, 2.682, 15.055], [10.388, 9.64, 23.506], [4.29, 5.895, 19.887], [1.037, 7.889, 23.926], [1.032, 0.893, 23.928], [5.138, 2.642, 23.505], [8.036, 4.455, 20.326], [1.036, 4.389, 23.927], [1.425, 4.211, 16.694], [3.845, 7.892, 23.869], [4.179, 9.58, 19.927], [10.387, 2.642, 23.503], [3.796, 9.713, 16.399], [8.716, 3.557, 17.96], [4.737, 2.518, 19.503], [6.612, 9.64, 22.107], [9.135, 6.143, 21.918], [4.324, 8.924, 14.641], [8.415, 0.943, 20.131], [7.416, 5.812, 15.496], [2.511, 7.642, 16.364], [0.527, 6.157, 18.416], [4.312, 5.509, 15.418], [0.803, 3.924, 15.048], [9.515, 3.974, 14.182], [7.03, 8.771, 15.109], [0.419, 10.077, 18.862], [1.814, 0.96, 18.453], [5.158, 0.485, 16.628], [6.176, 1.864, 16.322], [4.147, 6.562, 16.898], [4.27, 4.086, 14.234], [0.892, 7.67, 15.396], [9.312, 7.919, 14.616], [7.368, 3.227, 15.638], [6.211, 7.466, 13.266], [10.454, 8.52, 16.782], [9.664, 0.179, 14.391], [7.842, 6.846, 14.092], [8.758, 2.295, 14.703], [2.71, 0.689, 20.206], [2.955, 9.467, 18.321], [5.374, 0.62, 19.719]]}, "structure_after_r2SCAN": {"cell_angstrom": [10.5, 10.5, 29.0], "elements": "Si Si O O Si O O Si O Si Si Si O O O O Si Si O O O O Si O O O O O Si O Si O O O O O Si O Si O Si O O O O O O O O O Si O Si Si Si Si O Si O O O O O Si Si O O O O O O Si O O O O O O Hf O O O O O Hf O O Hf O Hf O O Hf O O O Hf Hf O Hf Hf O O Hf O O O O Hf Hf O Hf Hf Hf O O O O Hf O O O O O O O Hf O Hf Hf O O Hf O O O O Hf Hf Hf O Hf O O O O O O O O Nb O O O Nb O Al Al Nb Nb O O O O O Nb Nb O O O", "tags": "10011110111001011101001010100101101010011100011111101000111000010011101011221221211222222111112112122221121222212121111222111111212221212121112211111111111111111111111111", "positions_angstrom": [[8.312, 2.251, 11.348], [10.06, 7.42, 6.168], [2.42, 7.739, 7.306], [3.687, 8.034, 9.579], [0.544, 10.267, 13.411], [0.623, 3.542, 9.24], [6.194, 5.528, 10.118], [6.4, 3.985, 6.714], [5.516, 10.415, 10.402], [2.392, 1.503, 11.79], [5.924, 8.901, 13.957], [7.18, 6.887, 5.862], [9.618, 8.591, 7.22], [3.965, 1.24, 12.116], [2.889, 2.609, 8.231], [0.618, 9.311, 9.477], [0.577, 3.571, 10.844], [7.427, 4.63, 9.527], [6.654, 5.325, 5.772], [0.3, 5.072, 11.373], [2.307, 5.9, 5.511], [6.117, 7.909, 5.131], [4.874, 5.126, 10.99], [0.992, 3.598, 6.705], [4.08, 4.211, 9.904], [8.722, 7.001, 5.302], [9.769, 7.521, 10.815], [6.251, 1.048, 8.278], [8.091, 9.01, 7.585], [5.137, 4.346, 12.403], [3.432, 8.661, 8.157], [2.051, 0.673, 10.451], [1.513, 1.011, 13.059], [0.709, 1.144, 8.152], [7.447, 3.359, 10.537], [4.889, 4.062, 7.284], [9.474, 5.989, 11.15], [2.571, 5.163, 7.985], [4.986, 8.916, 5.756], [1.763, 7.82, 11.377], [1.521, 0.075, 9.053], [10.47, 9.695, 12.016], [0.806, 8.001, 5.264], [0.138, 6.085, 6.929], [6.625, 2.439, 6.133], [6.041, 10.197, 12.967], [7.935, 0.918, 10.536], [8.57, 5.958, 12.501], [9.899, 2.55, 11.258], [8.775, 5.444, 9.806], [3.352, 7.82, 11.125], [2.778, 10.134, 8.149], [0.424, 8.606, 10.919], [1.266, 2.675, 8.039], [3.678, 4.028, 8.351], [6.469, 0.862, 6.654], [4.0, 6.399, 11.494], [4.864, 10.397, 11.866], [8.049, 2.093, 12.937], [7.447, 4.266, 7.914], [7.717, 10.283, 6.597], [4.834, 8.659, 7.362], [3.55, 8.438, 5.07], [6.849, 0.233, 9.569], [1.484, 5.181, 6.759], [7.299, 7.582, 7.347], [1.967, 3.035, 11.487], [7.686, 9.438, 9.072], [1.436, 9.098, 14.116], [5.354, 0.035, 5.729], [3.929, 9.08, 11.938], [2.321, 7.546, 5.692], [3.231, 2.685, 18.379], [10.564, 7.974, 19.946], [4.071, 4.44, 23.806], [6.516, 7.934, 23.854], [5.214, 8.204, 17.088], [6.836, 6.182, 22.042], [7.953, 0.934, 22.322], [10.646, 2.294, 15.53], [4.115, 6.179, 21.846], [3.284, 6.037, 18.159], [0.886, 5.957, 14.739], [9.37, 9.682, 21.845], [7.953, 4.433, 22.328], [9.324, 7.934, 23.803], [4.07, 0.935, 23.797], [2.704, 7.931, 22.324], [6.511, 0.93, 23.847], [9.588, 6.109, 19.714], [2.945, 4.616, 20.247], [0.708, 2.35, 18.702], [9.307, 9.618, 19.675], [5.807, 5.932, 17.84], [9.318, 0.936, 23.798], [5.471, 7.87, 19.78], [8.828, 9.605, 15.896], [10.618, 6.182, 23.431], [8.067, 7.966, 20.12], [2.704, 4.433, 22.328], [5.369, 9.68, 23.426], [6.835, 2.684, 22.04], [1.59, 9.683, 22.044], [7.36, 4.567, 17.255], [8.223, 9.259, 17.827], [6.515, 4.429, 23.858], [2.618, 3.664, 14.023], [9.363, 2.687, 21.846], [5.367, 6.18, 23.434], [2.701, 0.934, 22.326], [4.114, 2.69, 21.847], [6.887, 7.709, 18.334], [7.956, 7.932, 22.327], [1.76, 4.384, 18.668], [1.585, 6.181, 22.037], [7.933, 0.926, 15.903], [6.107, 2.934, 17.76], [8.314, 6.28, 18.099], [9.397, 2.891, 19.675], [9.322, 4.44, 23.804], [4.117, 9.68, 21.841], [1.584, 2.682, 22.036], [2.86, 7.915, 20.207], [2.386, 0.647, 16.596], [5.557, 4.339, 20.003], [0.252, 4.428, 20.018], [1.582, 8.034, 18.658], [5.192, 2.706, 14.985], [10.617, 9.681, 23.433], [4.498, 5.947, 19.809], [1.266, 7.93, 23.854], [1.26, 0.934, 23.855], [5.366, 2.682, 23.432], [8.253, 4.493, 20.245], [1.265, 4.43, 23.854], [1.59, 4.231, 16.627], [4.074, 7.933, 23.796], [4.387, 9.627, 19.854], [10.615, 2.683, 23.43], [3.969, 9.751, 16.332], [8.909, 3.59, 17.889], [4.879, 2.572, 19.496], [6.84, 9.681, 22.034], [9.364, 6.184, 21.845], [4.472, 8.938, 14.582], [8.618, 0.976, 20.069], [7.546, 5.86, 15.447], [2.695, 7.673, 16.283], [0.721, 6.203, 18.348], [4.487, 5.542, 15.36], [0.971, 3.946, 14.984], [9.688, 3.994, 14.122], [7.199, 8.828, 15.014], [0.602, 10.134, 18.793], [2.01, 1.002, 18.381], [5.331, 0.518, 16.534], [6.342, 1.911, 16.277], [4.335, 6.613, 16.825], [4.434, 4.111, 14.195], [1.062, 7.694, 15.338], [9.472, 7.934, 14.586], [7.543, 3.269, 15.596], [6.342, 7.502, 13.202], [10.642, 8.564, 16.718], [9.804, 0.216, 14.359], [7.972, 6.897, 14.053], [8.916, 2.32, 14.667], [2.916, 0.742, 20.132], [3.141, 9.522, 18.256], [5.56, 0.678, 19.638]]}, "run_times": ["melt and quench of 2 cells with the learned potential PET-MAD, 64 runs (170 atoms): 2,141 to 6,332 s each on 4 vCPUs (AMD EPYC, Intel Xeon).", "r²SCAN relaxation, 128 runs (170 atoms): 119 to 1,205 s each on 16 vCPUs (AMD EPYC, Intel Xeon).", "HSE06 single point, 4 runs (170 atoms): 407 to 812 s each on 16 vCPUs (AMD EPYC)."]}